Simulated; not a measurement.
{"material": "monolayer Bi₂Te₃ on Pt(100)", "family": "contacts to monolayer semiconductors", "design": {"channel": "Bi2Te3", "contact": "Pt", "face": "(100)"}, "system": "monolayer Bi₂Te₃ on Pt(100)", "channel": "Bi₂Te₃", "contact": "Pt", "contact_structure": "fcc", "contact_face": "(100)", "method": "One unstrained sheet on a slab of the contact, relaxed in r²SCAN+rVV10 by our DFT code, with 0.1 eV of Gaussian smearing, from a structure that the learned potential PET-MAD had chosen and relaxed. The Fermi level and the electrostatic potential are from r²SCAN+rVV10 single points in our DFT code. The work of separation is from r²SCAN+rVV10 single points on the whole and its two parts, in our DFT code. The free sheet's HSE06 band edges, from our DFT code, with spin–orbit shifts from HSE06 runs with and without the coupling in our DFT code, are placed by the electrostatic potential at the sheet's innermost atoms. The values are the cells' weighted mean. The check against measurements used spin–orbit shifts from r²SCAN+rVV10 in VASP, and wasn't repeated with the shifts that are used here.", "check_against_measurements": {"summary": "Against published spectra of 18 monolayers on clean conductors (such as those of Bruix et al.), hole barriers were 0.20 eV off (root mean square, and 0.64 at worst), and the change from one channel to another 0.13 eV off, while three monolayer transistors' electron barriers (Xing et al. and Liu et al.) were 0.16 to 0.63 eV under the calculated ones. The change from one contact to another is much less sure: in those spectra it was 0.23 eV off, no better than predicting no change (0.20), and in devices, mostly of thicker flakes that were calculated as one sheet, it was 0.34 eV off against 0.42, a gain that rests on one laboratory's series, with only 5 of 14 large calculated changes measured at half their size or more. One more measured contact gave no result, as its relaxation didn't settle. A later comparison, with one spectrum each of MoSSe, WSSe, PtTe₂, phosphorene, arsenene and PbI₂ (such as that of Sakano et al.), was worse: their hole barriers were 0.38 eV off (0.73 for phosphorene), and a change of channel 0.41 eV, against 0.73 for predicting none. Beyond those, only the dichalcogenides of Mo and W, PtSe₂, InSe and GaSe were compared. The other properties, the metallic compounds and most of the other contacts weren't.", "properties": {"electron barrier": {"bar": "missed, with an error of 0.23 eV in a change of contact in spectra, against 0.20 for predicting no change, though it met the bar in devices and, over all the spectra, for a change of channel", "least_change_taken_as_resolved": "0.45 eV"}, "hole barrier": {"bar": "missed, with an error of 0.23 eV in a change of contact in spectra, against 0.20 for predicting no change, though it met the bar in devices and, over all the spectra, for a change of channel", "least_change_taken_as_resolved": "0.45 eV"}}, "failed": {"a barrier's change between two contacts, against spectra": "an error in a change of 0.23 eV, against a bar of 0.40 and 0.20 for predicting no change, though it beat that against devices"}}, "limits": "This is an ideal, clean and static contact to an undoped sheet, unlike a metal that is evaporated straight onto one. The free sheet's edges are moved rigidly, which leaves out the contact's screening of the gap and the mixing of their states. Barriers read from transistors can be far lower. Only pure Fe, Co and Ni have spin, and no charge density wave is looked for, though a contact's free top layer can relax into one. The sheet can shift one thin slab's work function by up to about 0.3 eV.", "caution": "Some of these results are doubtful; see the notes after them.", "definitions": "The electron barrier is the sheet's conduction edge less the Fermi level, and the hole barrier the Fermi level less its valence edge. The spacing is between the two facing planes of atoms. The work of separation parts the two without letting either relax.", "free_sheet": {"structure": "quintuple layer", "lattice_A": [4.372, 4.372], "ionisation_energy_eV": 5.577, "electron_affinity_eV": 5.139}, "values": {"electron_barrier_eV": -0.653, "hole_barrier_eV": 1.091, "work_function_of_slab_underside_eV": 5.808, "vacuum_level_change_on_adding_sheet_eV": -1.161, "rigid_work_of_separation_J_per_m2": 2.593, "spacing_between_outer_planes_A": 2.076}, "cells": [{"contact_thickness": "5 planes", "contact_strains": [0.0209, -0.0176], "area_A2": 115.88, "weight": 0.5, "values": {"electron_barrier_eV": -0.652, "hole_barrier_eV": 1.09, "work_function_of_slab_underside_eV": 5.8, "vacuum_level_change_on_adding_sheet_eV": -1.152, "rigid_work_of_separation_J_per_m2": 2.573, "spacing_between_outer_planes_A": 2.078}, "largest_force_eV_per_A": 0.024, "structure_from_learned_potential": {"cell_A": [[-2.186, 11.359, 0.0], [-8.744, -7.573, 0.0], [0.0, 0.0, 31.861]], "symbols": ["Bi", "Bi", "Te", "Te", "Te", "Bi", "Bi", "Te", "Te", "Te", "Bi", "Bi", "Te", "Te", "Te", "Bi", "Bi", "Te", "Te", "Te", "Bi", "Bi", "Te", "Te", "Te", "Bi", "Bi", "Te", "Te", "Te", "Bi", "Bi", "Te", "Te", "Te", "Pt", "Pt", "Pt", "Pt", "Pt", "Pt", "Pt", "Pt", "Pt", "Pt", "Pt", "Pt", "Pt", "Pt", "Pt", "Pt", "Pt", "Pt", "Pt", "Pt", "Pt", "Pt", "Pt", "Pt", "Pt", "Pt", "Pt", "Pt", "Pt", "Pt", "Pt", "Pt", "Pt", "Pt", "Pt", "Pt", "Pt", "Pt", "Pt", "Pt", "Pt", "Pt", "Pt", "Pt", "Pt", "Pt", "Pt", "Pt", "Pt", "Pt", "Pt", "Pt", "Pt", "Pt", "Pt", "Pt", "Pt", "Pt", "Pt", "Pt", "Pt", "Pt", "Pt", "Pt", "Pt", "Pt", "Pt", "Pt", "Pt", "Pt", "Pt", "Pt", "Pt", "Pt", "Pt"], "positions_A": [[-10.606, 0.231, 23.081], [-10.652, 2.955, 19.079], [-8.497, 1.597, 20.937], [-10.586, 0.322, 17.424], [-10.688, 2.866, 24.817], [-12.784, 4.148, 23.12], [-12.699, 6.594, 17.314], [-10.672, 5.427, 21.074], [-12.936, 3.282, 16.597], [-12.766, 6.656, 24.84], [-8.54, 4.125, 23.044], [-8.32, 6.402, 19.048], [-6.252, 5.442, 21.153], [-8.737, 4.093, 16.704], [-8.391, 6.621, 24.85], [-10.593, 7.938, 23.131], [-10.669, 10.26, 19.014], [-8.342, 9.056, 20.962], [-9.751, 8.117, 16.633], [-10.583, 10.47, 24.819], [-4.072, 4.074, 23.146], [-3.984, 6.636, 19.149], [-1.835, 5.314, 21.102], [-4.258, 4.329, 17.023], [-4.032, 6.599, 24.861], [-6.241, 7.927, 23.198], [-6.301, 10.415, 19.02], [-4.011, 9.194, 20.979], [-6.216, 7.734, 17.269], [-6.293, 10.504, 24.85], [-8.371, 11.72, 23.012], [-8.494, 14.306, 19.071], [-6.3, 13.035, 20.86], [-8.517, 11.787, 17.439], [-8.47, 14.174, 24.787], [0.042, -0.013, 14.924], [-0.808, 3.839, 14.996], [-2.375, 1.552, 14.992], [-3.989, -0.752, 14.858], [-5.484, -2.985, 14.984], [-7.126, -5.289, 14.926], [-1.433, 7.556, 14.913], [-3.054, 5.353, 14.889], [-4.688, 2.967, 14.858], [-6.256, 0.773, 14.914], [-7.877, -1.416, 14.843], [-3.765, 8.994, 14.86], [-5.359, 6.793, 14.933], [-6.902, 4.548, 14.879], [-8.57, 2.198, 14.879], [-8.963, 4.165, 12.896], [-7.505, -3.408, 12.896], [-0.364, 1.893, 12.896], [-1.967, -0.379, 12.896], [-3.57, -2.65, 12.896], [-7.36, 6.437, 12.896], [-8.234, 0.379, 12.896], [-1.093, 5.68, 12.896], [-2.696, 3.408, 12.896], [-4.299, 1.136, 12.896], [-5.902, -1.136, 12.896], [-10.566, 1.893, 12.896], [-3.425, 7.194, 12.896], [-5.028, 4.922, 12.896], [-6.631, 2.65, 12.896], [-6.995, 4.544, 10.905], [-5.538, -3.029, 10.905], [-7.141, -5.301, 10.905], [0.0, 0.0, 10.905], [-3.789, 9.087, 10.905], [-5.392, 6.815, 10.905], [-6.267, 0.757, 10.905], [-7.87, -1.514, 10.905], [-0.729, 3.786, 10.905], [-2.332, 1.514, 10.905], [-3.935, -0.757, 10.905], [-8.598, 2.272, 10.905], [-1.457, 7.573, 10.905], [-3.06, 5.301, 10.905], [-4.664, 3.029, 10.905], [-5.028, 4.922, 8.924], [-3.57, -2.65, 8.924], [-7.36, 6.437, 8.924], [-8.963, 4.165, 8.924], [-10.566, 1.893, 8.924], [-3.425, 7.194, 8.924], [-4.299, 1.136, 8.924], [-5.902, -1.136, 8.924], [-7.505, -3.408, 8.924], [-9.108, -5.68, 8.924], [-1.967, -0.379, 8.924], [-6.631, 2.65, 8.924], [-8.234, 0.379, 8.924], [-9.837, -1.893, 8.924], [-2.696, 3.408, 8.924], [-3.06, 5.301, 7.0], [-3.789, 9.087, 7.0], [-5.392, 6.815, 7.0], [-6.995, 4.544, 7.0], [-8.598, 2.272, 7.0], [-1.457, 7.573, 7.0], [-2.332, 1.514, 7.0], [-3.935, -0.757, 7.0], [-5.538, -3.029, 7.0], [-7.141, -5.301, 7.0], [0.0, 0.0, 7.0], [-4.664, 3.029, 7.0], [-6.267, 0.757, 7.0], [-7.87, -1.514, 7.0], [-0.729, 3.786, 7.0]]}, "structure_after_dft": {"cell_A": [[-2.186, 11.359, 0.0], [-8.744, -7.573, 0.0], [0.0, 0.0, 31.861]], "symbols": ["Bi", "Bi", "Te", "Te", "Te", "Bi", "Bi", "Te", "Te", "Te", "Bi", "Bi", "Te", "Te", "Te", "Bi", "Bi", "Te", "Te", "Te", "Bi", "Bi", "Te", "Te", "Te", "Bi", "Bi", "Te", "Te", "Te", "Bi", "Bi", "Te", "Te", "Te", "Pt", "Pt", "Pt", "Pt", "Pt", "Pt", "Pt", "Pt", "Pt", "Pt", "Pt", "Pt", "Pt", "Pt", "Pt", "Pt", "Pt", "Pt", "Pt", "Pt", "Pt", "Pt", "Pt", "Pt", "Pt", "Pt", "Pt", "Pt", "Pt", "Pt", "Pt", "Pt", "Pt", "Pt", "Pt", "Pt", "Pt", "Pt", "Pt", "Pt", "Pt", "Pt", "Pt", "Pt", "Pt", "Pt", "Pt", "Pt", "Pt", "Pt", "Pt", "Pt", "Pt", "Pt", "Pt", "Pt", "Pt", "Pt", "Pt", "Pt", "Pt", "Pt", "Pt", "Pt", "Pt", "Pt", "Pt", "Pt", "Pt", "Pt", "Pt", "Pt", "Pt", "Pt", "Pt"], "positions_A": [[-10.481, 0.343, 22.986], [-10.573, 3.046, 19.241], [-8.344, 1.744, 20.931], [-10.457, 0.443, 17.374], [-10.503, 2.907, 24.738], [-12.629, 4.266, 22.995], [-12.652, 6.566, 17.313], [-10.505, 5.543, 21.002], [-12.918, 3.311, 16.567], [-12.58, 6.679, 24.851], [-8.381, 4.218, 23.039], [-7.978, 6.123, 18.871], [-5.997, 5.559, 21.237], [-8.89, 4.12, 16.545], [-8.292, 6.747, 24.844], [-10.522, 8.047, 23.137], [-10.566, 10.294, 18.888], [-8.257, 9.18, 20.94], [-9.723, 8.125, 16.617], [-10.468, 10.591, 24.715], [-3.903, 4.184, 23.154], [-3.854, 6.713, 18.997], [-1.711, 5.365, 21.016], [-4.162, 4.354, 17.0], [-3.88, 6.746, 24.808], [-6.161, 8.052, 23.23], [-6.375, 10.62, 19.067], [-3.972, 9.279, 20.91], [-6.12, 7.815, 17.192], [-6.12, 10.644, 24.791], [-8.177, 11.811, 22.914], [-8.507, 14.711, 19.076], [-6.056, 13.082, 20.923], [-8.527, 12.048, 17.447], [-8.308, 14.256, 24.735], [0.002, -0.012, 14.862], [-0.79, 3.824, 14.984], [-2.418, 1.565, 14.962], [-3.998, -0.765, 14.851], [-5.471, -2.997, 14.941], [-7.117, -5.258, 14.835], [-1.437, 7.542, 14.904], [-3.019, 5.349, 14.844], [-4.726, 2.976, 14.854], [-6.245, 0.74, 14.93], [-7.871, -1.417, 14.822], [-3.775, 8.989, 14.842], [-5.344, 6.772, 14.929], [-6.912, 4.555, 14.875], [-8.555, 2.177, 14.837], [-8.963, 4.165, 12.874], [-7.505, -3.408, 12.874], [-0.364, 1.893, 12.874], [-1.967, -0.379, 12.874], [-3.57, -2.65, 12.874], [-7.36, 6.437, 12.874], [-8.234, 0.379, 12.874], [-1.093, 5.68, 12.874], [-2.696, 3.408, 12.874], [-4.299, 1.136, 12.874], [-5.902, -1.136, 12.874], [-10.566, 1.893, 12.874], [-3.425, 7.194, 12.874], [-5.028, 4.922, 12.874], [-6.631, 2.65, 12.874], [-6.995, 4.544, 10.914], [-5.538, -3.029, 10.914], [-7.141, -5.301, 10.914], [0.0, 0.0, 10.914], [-3.789, 9.087, 10.914], [-5.392, 6.815, 10.914], [-6.267, 0.757, 10.914], [-7.87, -1.514, 10.914], [-0.729, 3.786, 10.914], [-2.332, 1.514, 10.914], [-3.935, -0.757, 10.914], [-8.598, 2.272, 10.914], [-1.457, 7.573, 10.914], [-3.06, 5.301, 10.914], [-4.664, 3.029, 10.914], [-5.028, 4.922, 8.972], [-3.57, -2.65, 8.972], [-7.36, 6.437, 8.972], [-8.963, 4.165, 8.972], [-10.566, 1.893, 8.972], [-3.425, 7.194, 8.972], [-4.299, 1.136, 8.972], [-5.902, -1.136, 8.972], [-7.505, -3.408, 8.972], [-9.108, -5.68, 8.972], [-1.967, -0.379, 8.972], [-6.631, 2.65, 8.972], [-8.234, 0.379, 8.972], [-9.837, -1.893, 8.972], [-2.696, 3.408, 8.972], [-3.06, 5.301, 7.064], [-3.789, 9.087, 7.064], [-5.392, 6.815, 7.064], [-6.995, 4.544, 7.064], [-8.598, 2.272, 7.064], [-1.457, 7.573, 7.064], [-2.332, 1.514, 7.064], [-3.935, -0.757, 7.064], [-5.538, -3.029, 7.064], [-7.141, -5.301, 7.064], [0.0, 0.0, 7.064], [-4.664, 3.029, 7.064], [-6.267, 0.757, 7.064], [-7.87, -1.514, 7.064], [-0.729, 3.786, 7.064]]}}, {"contact_thickness": "6 planes", "contact_strains": [0.0209, -0.0176], "area_A2": 115.88, "weight": 0.5, "values": {"electron_barrier_eV": -0.655, "hole_barrier_eV": 1.093, "work_function_of_slab_underside_eV": 5.816, "vacuum_level_change_on_adding_sheet_eV": -1.17, "rigid_work_of_separation_J_per_m2": 2.612, "spacing_between_outer_planes_A": 2.074}, "largest_force_eV_per_A": 0.024, "structure_from_learned_potential": {"cell_A": [[-2.186, 11.359, 0.0], [-8.744, -7.573, 0.0], [0.0, 0.0, 33.852]], "symbols": ["Bi", "Bi", "Te", "Te", "Te", "Bi", "Bi", "Te", "Te", "Te", "Bi", "Bi", "Te", "Te", "Te", "Bi", "Bi", "Te", "Te", "Te", "Bi", "Bi", "Te", "Te", "Te", "Bi", "Bi", "Te", "Te", "Te", "Bi", "Bi", "Te", "Te", "Te", "Pt", "Pt", "Pt", "Pt", "Pt", "Pt", "Pt", "Pt", "Pt", "Pt", "Pt", "Pt", "Pt", "Pt", "Pt", "Pt", "Pt", "Pt", "Pt", "Pt", "Pt", "Pt", "Pt", "Pt", "Pt", "Pt", "Pt", "Pt", "Pt", "Pt", "Pt", "Pt", "Pt", "Pt", "Pt", "Pt", "Pt", "Pt", "Pt", "Pt", "Pt", "Pt", "Pt", "Pt", "Pt", "Pt", "Pt", "Pt", "Pt", "Pt", "Pt", "Pt", "Pt", "Pt", "Pt", "Pt", "Pt", "Pt", "Pt", "Pt", "Pt", "Pt", "Pt", "Pt", "Pt", "Pt", "Pt", "Pt", "Pt", "Pt", "Pt", "Pt", "Pt", "Pt", "Pt", "Pt", "Pt", "Pt", "Pt", "Pt", "Pt", "Pt", "Pt", "Pt", "Pt", "Pt", "Pt", "Pt", "Pt", "Pt"], "positions_A": [[-7.846, 5.649, 25.188], [-7.907, 8.136, 21.012], [-5.615, 6.917, 22.972], [-7.819, 5.457, 19.262], [-7.899, 8.224, 26.841], [-9.981, 9.443, 25.007], [-10.092, 12.025, 21.066], [-7.907, 10.758, 22.853], [-10.122, 9.509, 19.431], [-10.075, 11.897, 26.782], [-5.642, 9.442, 25.119], [-5.551, 11.894, 19.307], [-3.531, 10.723, 23.071], [-5.797, 8.584, 18.592], [-5.629, 11.95, 26.837], [-7.862, 13.157, 25.14], [-7.775, 15.72, 21.14], [-5.626, 14.396, 23.097], [-8.042, 13.412, 19.017], [-7.822, 15.684, 26.852], [-1.397, 9.42, 25.037], [-1.184, 11.701, 21.043], [0.888, 10.735, 23.143], [-1.599, 9.393, 18.696], [-1.25, 11.914, 26.844], [-3.454, 13.233, 25.128], [-3.532, 15.559, 21.01], [-1.207, 14.349, 22.956], [-2.606, 13.419, 18.626], [-3.445, 15.766, 26.817], [-5.652, 16.886, 25.073], [-5.7, 19.615, 21.071], [-3.543, 18.253, 22.927], [-5.633, 16.981, 19.416], [-5.732, 19.52, 26.812], [0.016, 0.013, 16.918], [-0.734, 3.885, 16.836], [-2.409, 1.568, 16.987], [-3.977, -0.719, 16.983], [-5.592, -3.023, 16.851], [-7.085, -5.257, 16.977], [-1.429, 7.499, 16.87], [-3.035, 5.284, 16.906], [-4.657, 3.081, 16.883], [-6.291, 0.696, 16.851], [-7.859, -1.498, 16.906], [-3.747, 9.074, 16.917], [-5.368, 6.723, 16.853], [-6.962, 4.521, 16.924], [-8.505, 2.277, 16.872], [-8.963, 4.165, 14.891], [-7.505, -3.408, 14.891], [-0.364, 1.893, 14.891], [-1.967, -0.379, 14.891], [-3.57, -2.65, 14.891], [-7.36, 6.437, 14.891], [-8.234, 0.379, 14.891], [-1.093, 5.68, 14.891], [-2.696, 3.408, 14.891], [-4.299, 1.136, 14.891], [-5.902, -1.136, 14.891], [-10.566, 1.893, 14.891], [-3.425, 7.194, 14.891], [-5.028, 4.922, 14.891], [-6.631, 2.65, 14.891], [-6.995, 4.544, 12.895], [-5.538, -3.029, 12.895], [-7.141, -5.301, 12.895], [0.0, 0.0, 12.895], [-3.789, 9.087, 12.895], [-5.392, 6.815, 12.895], [-6.267, 0.757, 12.895], [-7.87, -1.514, 12.895], [-0.729, 3.786, 12.895], [-2.332, 1.514, 12.895], [-3.935, -0.757, 12.895], [-8.598, 2.272, 12.895], [-1.457, 7.573, 12.895], [-3.06, 5.301, 12.895], [-4.664, 3.029, 12.895], [-5.028, 4.922, 10.907], [-3.57, -2.65, 10.907], [-7.36, 6.437, 10.907], [-8.963, 4.165, 10.907], [-10.566, 1.893, 10.907], [-3.425, 7.194, 10.907], [-4.299, 1.136, 10.907], [-5.902, -1.136, 10.907], [-7.505, -3.408, 10.907], [-9.108, -5.68, 10.907], [-1.967, -0.379, 10.907], [-6.631, 2.65, 10.907], [-8.234, 0.379, 10.907], [-9.837, -1.893, 10.907], [-2.696, 3.408, 10.907], [-3.06, 5.301, 8.924], [-3.789, 9.087, 8.924], [-5.392, 6.815, 8.924], [-6.995, 4.544, 8.924], [-8.598, 2.272, 8.924], [-1.457, 7.573, 8.924], [-2.332, 1.514, 8.924], [-3.935, -0.757, 8.924], [-5.538, -3.029, 8.924], [-7.141, -5.301, 8.924], [0.0, 0.0, 8.924], [-4.664, 3.029, 8.924], [-6.267, 0.757, 8.924], [-7.87, -1.514, 8.924], [-0.729, 3.786, 8.924], [-1.093, 5.68, 7.0], [-1.822, 9.466, 7.0], [-3.425, 7.194, 7.0], [-5.028, 4.922, 7.0], [-6.631, 2.65, 7.0], [-8.234, 0.379, 7.0], [-0.364, 1.893, 7.0], [-1.967, -0.379, 7.0], [-3.57, -2.65, 7.0], [-7.36, 6.437, 7.0], [-8.963, 4.165, 7.0], [-2.696, 3.408, 7.0], [-4.299, 1.136, 7.0], [-5.902, -1.136, 7.0], [-7.505, -3.408, 7.0]]}, "structure_after_dft": {"cell_A": [[-2.186, 11.359, 0.0], [-8.744, -7.573, 0.0], [0.0, 0.0, 33.852]], "symbols": ["Bi", "Bi", "Te", "Te", "Te", "Bi", "Bi", "Te", "Te", "Te", "Bi", "Bi", "Te", "Te", "Te", "Bi", "Bi", "Te", "Te", "Te", "Bi", "Bi", "Te", "Te", "Te", "Bi", "Bi", "Te", "Te", "Te", "Bi", "Bi", "Te", "Te", "Te", "Pt", "Pt", "Pt", "Pt", "Pt", "Pt", "Pt", "Pt", "Pt", "Pt", "Pt", "Pt", "Pt", "Pt", "Pt", "Pt", "Pt", "Pt", "Pt", "Pt", "Pt", "Pt", "Pt", "Pt", "Pt", "Pt", "Pt", "Pt", "Pt", "Pt", "Pt", "Pt", "Pt", "Pt", "Pt", "Pt", "Pt", "Pt", "Pt", "Pt", "Pt", "Pt", "Pt", "Pt", "Pt", "Pt", "Pt", "Pt", "Pt", "Pt", "Pt", "Pt", "Pt", "Pt", "Pt", "Pt", "Pt", "Pt", "Pt", "Pt", "Pt", "Pt", "Pt", "Pt", "Pt", "Pt", "Pt", "Pt", "Pt", "Pt", "Pt", "Pt", "Pt", "Pt", "Pt", "Pt", "Pt", "Pt", "Pt", "Pt", "Pt", "Pt", "Pt", "Pt", "Pt", "Pt", "Pt", "Pt", "Pt", "Pt"], "positions_A": [[-7.769, 5.784, 25.206], [-7.985, 8.345, 21.041], [-5.584, 7.008, 22.894], [-7.727, 5.542, 19.165], [-7.73, 8.382, 26.77], [-9.78, 9.54, 24.895], [-10.106, 12.433, 21.059], [-7.659, 10.814, 22.902], [-10.14, 9.772, 19.428], [-9.917, 11.989, 26.712], [-5.486, 9.568, 24.974], [-5.501, 11.869, 19.29], [-3.368, 10.856, 22.985], [-5.782, 8.613, 18.547], [-5.442, 11.982, 26.832], [-7.69, 13.269, 25.138], [-7.646, 15.803, 20.969], [-5.512, 14.461, 22.999], [-7.944, 13.435, 18.984], [-7.671, 15.836, 26.789], [-1.243, 9.529, 25.017], [-0.822, 11.403, 20.859], [1.145, 10.868, 23.219], [-1.754, 9.416, 18.519], [-1.16, 12.05, 26.821], [-3.388, 13.355, 25.115], [-3.437, 15.587, 20.865], [-1.117, 14.484, 22.924], [-2.573, 13.421, 18.588], [-3.33, 15.9, 26.695], [-5.534, 17.007, 24.97], [-5.623, 19.708, 21.232], [-3.398, 18.411, 22.895], [-5.503, 17.111, 19.353], [-5.546, 19.573, 26.719], [0.02, 0.039, 16.817], [-0.73, 3.888, 16.807], [-2.392, 1.557, 16.96], [-4.018, -0.706, 16.943], [-5.601, -3.036, 16.833], [-7.072, -5.268, 16.916], [-1.414, 7.475, 16.823], [-3.04, 5.27, 16.883], [-4.622, 3.079, 16.834], [-6.325, 0.704, 16.837], [-7.848, -1.527, 16.909], [-3.792, 9.072, 16.841], [-5.379, 6.713, 16.83], [-6.947, 4.492, 16.908], [-8.516, 2.279, 16.856], [-8.963, 4.165, 14.856], [-7.505, -3.408, 14.856], [-0.364, 1.893, 14.856], [-1.967, -0.379, 14.856], [-3.57, -2.65, 14.856], [-7.36, 6.437, 14.856], [-8.234, 0.379, 14.856], [-1.093, 5.68, 14.856], [-2.696, 3.408, 14.856], [-4.299, 1.136, 14.856], [-5.902, -1.136, 14.856], [-10.566, 1.893, 14.856], [-3.425, 7.194, 14.856], [-5.028, 4.922, 14.856], [-6.631, 2.65, 14.856], [-6.995, 4.544, 12.892], [-5.538, -3.029, 12.892], [-7.141, -5.301, 12.892], [0.0, 0.0, 12.892], [-3.789, 9.087, 12.892], [-5.392, 6.815, 12.892], [-6.267, 0.757, 12.892], [-7.87, -1.514, 12.892], [-0.729, 3.786, 12.892], [-2.332, 1.514, 12.892], [-3.935, -0.757, 12.892], [-8.598, 2.272, 12.892], [-1.457, 7.573, 12.892], [-3.06, 5.301, 12.892], [-4.664, 3.029, 12.892], [-5.028, 4.922, 10.939], [-3.57, -2.65, 10.939], [-7.36, 6.437, 10.939], [-8.963, 4.165, 10.939], [-10.566, 1.893, 10.939], [-3.425, 7.194, 10.939], [-4.299, 1.136, 10.939], [-5.902, -1.136, 10.939], [-7.505, -3.408, 10.939], [-9.108, -5.68, 10.939], [-1.967, -0.379, 10.939], [-6.631, 2.65, 10.939], [-8.234, 0.379, 10.939], [-9.837, -1.893, 10.939], [-2.696, 3.408, 10.939], [-3.06, 5.301, 8.994], [-3.789, 9.087, 8.994], [-5.392, 6.815, 8.994], [-6.995, 4.544, 8.994], [-8.598, 2.272, 8.994], [-1.457, 7.573, 8.994], [-2.332, 1.514, 8.994], [-3.935, -0.757, 8.994], [-5.538, -3.029, 8.994], [-7.141, -5.301, 8.994], [0.0, 0.0, 8.994], [-4.664, 3.029, 8.994], [-6.267, 0.757, 8.994], [-7.87, -1.514, 8.994], [-0.729, 3.786, 8.994], [-1.093, 5.68, 7.082], [-1.822, 9.466, 7.082], [-3.425, 7.194, 7.082], [-5.028, 4.922, 7.082], [-6.631, 2.65, 7.082], [-8.234, 0.379, 7.082], [-0.364, 1.893, 7.082], [-1.967, -0.379, 7.082], [-3.57, -2.65, 7.082], [-7.36, 6.437, 7.082], [-8.963, 4.165, 7.082], [-2.696, 3.408, 7.082], [-4.299, 1.136, 7.082], [-5.902, -1.136, 7.082], [-7.505, -3.408, 7.082]]}}], "notes_on_the_results": {"notes": ["in the first cell, the atoms of the sheet's lowest plane lie from 1.66 to 2.56 Å over the contact's top plane, and the barriers are means over places that differ by up to 0.43 eV", "in the second cell, the atoms of the sheet's lowest plane lie from 1.65 to 2.56 Å over the contact's top plane, and the barriers are means over places that differ by up to 0.43 eV", "a negative electron barrier means that there is none, and its size is overstated, by up to 0.79 eV, since in the slab's own method, which has no spin–orbit coupling, that band begins to fill so much later", "a bond in the sheet has changed by over 10%, so the barriers only say where the free sheet's edges would lie"]}, "run_times": ["starting structure from the learned potential PET-MAD, 2 runs (110 to 125 atoms): 119 to 149 s each on 16 vCPUs (AMD EPYC, Intel Xeon).", "r²SCAN+rVV10 relaxation in our DFT code, 2 runs (110 to 125 atoms): 1,058 to 1,412 s each on 60 vCPUs (AMD EPYC).", "r²SCAN+rVV10 single point in our DFT code, 2 runs (110 to 125 atoms): 308 to 530 s each on 60 vCPUs (AMD EPYC, Intel Xeon).", "r²SCAN+rVV10 single points on the whole and its two parts in our DFT code, 2 runs (110 to 125 atoms): 200 to 289 s each on 60 vCPUs (AMD EPYC, Intel Xeon).", "HSE06 run on the free sheet of Bi₂Te₃ for its spin–orbit shifts, without the coupling, started from r²SCAN, in our DFT code (5 atoms): 61 s on 16 vCPUs (Intel Xeon).", "HSE06 run on the free sheet of Bi₂Te₃ for its spin–orbit shifts, with the coupling, started from r²SCAN, in our DFT code (5 atoms): 1,877 s on 16 vCPUs (Intel Xeon)."]}